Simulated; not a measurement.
{"formula": "CsAg2IrCl8", "space_group": "P-1", "property": "magnetic ground state among collinear orders", "method": {"name": "r²SCAN+rVV10", "program": "The DFT code, and the DFT code for spin–orbit coupling, in r²SCAN's locally collinear form", "known_error": "On oxides and halides that come out as metals without a U in our tests, it told rightly whether a magnet has a net moment or is an antiferromagnet in 25 of 44, and gave moments to 32 of 38 that have no magnetic order. Its competing phases and elements may have used any of our builds. Put on one zero, their energies agreed within 0.13 meV per atom in nine of ten, but about one magnetic run in fifty ended in another state."}, "notes": ["The moments are spins alone, and a site's is that within a sphere whose radius is about 0.4 of its atom's shortest bond. That holds only a third to three quarters of a 4d or 5d ion's spin.", "A label such as Cl2 counts that element's sites, in the structure's order.", "The values with spin–orbit coupling rest on a further run, with no atom moved and the spins started along c. All the others leave it out.", "Without a U, r²SCAN+rVV10 can turn an insulating oxide or halide with moments into a metal.", "The magnetic orders were compared without spin–orbit coupling, which is strong on Ir, and can change which is lowest.", "r²SCAN+rVV10 can give a metal moments that are too large, or that the real one lacks, and can choose the wrong order."], "caution": "Some of these results are doubtful; see the notes after them.", "structure": {"cell": {"a": 6.304, "b": 6.52, "c": 8.004, "alpha": 75.8, "beta": 84.73, "gamma": 90.98}, "sites": [["Cs", "1a", 0, 0, 0], ["Ag", "2i", 0.4434, 0.5031, 0.2195], ["Ir", "1g", 0, 0.5, 0.5], ["Cl", "2i", 0.0872, 0.5361, 0.7698], ["Cl", "2i", 0.254, 0.7662, 0.3666], ["Cl", "2i", 0.2624, 0.2542, 0.4992], ["Cl", "2i", 0.4906, 0.2205, 0.0612]], "relaxed_in": "r²SCAN+rVV10", "starting_structure": "a calculated one from the Alexandria database"}, "values": {"magnetic_order": "ferromagnetic", "kind_of_order_is_decided_in_this_method": false, "net_moment_μB_per_formula_unit": 2.0, "magnetisation_T": 0.073, "site_moments_μB": {"Ag": 0.26, "Ir": 0.39, "Cl2": 0.1, "Cl3": 0.1, "Cl4": 0.19}, "spin_polarisation_at_fermi_level_percent": -85, "whole_band_gap_of_the_insulating_spin_eV": 2.46, "with_spin_orbit": {"sizes_of_spin_moments_μB": {"Ag": 0.21, "Ir": 0.03, "Cl": {"from": 0.01, "to": 0.15}}, "net_spin_moment_μB_per_formula_unit": 1.04}, "without_it_on_the_same_k_points": {"sizes_of_spin_moments_μB": {"Ag": 0.27, "Ir": 0.38, "Cl": {"from": 0.03, "to": 0.19}}, "net_spin_moment_μB_per_formula_unit": 2.0}, "list_of_orders": [{"order": "parallel spins", "energy_meV_per_magnetic_atom": 0}, {"order": "spins opposed in none of the Ag–Ir pairs at 3.42 Å, none of the Ag–Ag pairs at 3.53 Å, none of the Ag–Ir pairs at 4.33 Å and all of the Ag–Ag pairs at 6.52 Å", "energy_meV_per_magnetic_atom": 2.3}, {"order": "spins opposed in none of the Ag–Ir pairs at 3.42 Å, all of the Ag–Ag pairs at 3.53 Å, none of the Ag–Ir pairs at 4.33 Å and none of the Ag–Ag pairs at 6.52 Å", "energy_meV_per_magnetic_atom": 5.3}, {"order": "Ag opposed to Ir (spins opposed in all of the Ag–Ir pairs at 3.42 Å, none of the Ag–Ag pairs at 3.53 Å, all of the Ag–Ir pairs at 4.33 Å and none of the Ag–Ag pairs at 6.52 Å) (0.2 μB on Ir)", "energy_meV_per_magnetic_atom": 11.7}]}, "ground_state": {"method": "r²SCAN+rVV10", "program": "The DFT code, and the DFT code for spin–orbit coupling, in r²SCAN's locally collinear form", "energy_above_hull_meV_per_atom": 45}, "notes_on_the_results": {"notes": ["By their coarse meshes of k-points, the list's energies can be several meV off.", "The polarisation is averaged over about 0.1 eV, and is negative since it favours the minority spin.", "The magnetic order is undecided, since the lowest states are too close to rank with confidence. One of them has opposed spins and no net moment, and the values are for another.", "This is the lowest state found from 22 collinear starts. The list's distances and energies, per Ag or Ir atom, are from rougher runs with fewer k-points, on the structure relaxed from parallel spins. With the full k-points, and relaxed only where that promised a gain, the best other state lies 1.7 meV per Ag or Ir atom higher. The list leaves out further states, from +6.1 up.", "It is a half-metal, with its gap in the majority spin. The polarisation's average reaches an edge of that gap, so the polarisation isn't a half-metal's 100% in the other spin, and the crystal may only be near one.", "The run with the coupling was started afresh, and also from larger moments. The starts ended within 0.1 meV per atom of each other, and the first is given. The spins' common axis was held where it started, and another may be lower in energy.", "With spin–orbit coupling, Ir's spin density can point many ways within each atom, and r²SCAN has no unique form for that. The run with it takes the locally collinear form, which follows the spin's direction at each point. The gap and Ir's spin can depend strongly on that choice, and on the code. The projected form, which is the DFT code's default and takes only the spin along one axis, tends to give narrower gaps, and the multicollinear form wider ones. None is known to be the most accurate.", "The integral of the spin density's size, whatever its direction, is 1.82 μB per formula unit with the coupling and 2.15 without it."]}}